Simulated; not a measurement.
{"series": "Te in place of P at the dislocations of AlP", "what_changes": "the dislocation", "about": "These values are gathered from the members' own records, and the series may have further members that aren't given here. A pair of members is compared in the methods that have both. The methods disagree on it if two put it in opposite orders, each by more than any stated margin, and it's otherwise too close to tell if one is within that margin. Signs are counted likewise. A percentage is null where the mean size is within the margin. Agreement between methods doesn't show that they're right.", "quantities": [{"quantity": "the binding energy at the best place found, with the Fermi level at mid-gap unless a note says otherwise, in eV (positive for attraction)", "methods_and_checks": ["Plane-wave PAW DFT, on periodic arrays of dislocations 1 to 4 nm apart. r²SCAN relaxed the structures, and the other methods are single points. This kind of calculation missed its small check against measurements. In Si, r²SCAN binds neutral O 44% and neutral B 90% more strongly than measured, and neutral Au 53% more weakly, though measurements average over sites. A weaker check of sites, mostly against images of nitride alloys, passed with 9 of 10: in eight cases in GaN, AlN and diamond (four from one experiment) r²SCAN puts the solute on the observed side of the core, as its size alone would, and in GaN it picks the dislocation that gathers more Al, but not the one that gathers more Mg. Binding energies in other hosts, and the charge levels, are unchecked."], "members": [{"member": "30° Shockley partial (Al core)", "note": "Its charge is +1 at the core and +1 in the perfect crystal. Its Fermi level is 55% of the way up the gap. In HSE06 the clean cell would itself take up charge at that Fermi level, so the neutral line isn't the true reference there. Its record lists other doubts."}, {"member": "30° Shockley partial (P core)", "note": "Its charge is +1 at the core and +1 in the perfect crystal. In r²SCAN the clean cell would itself take up charge at that Fermi level, so the neutral line isn't the true reference there. Its record lists other doubts.", "r²SCAN": 0.09, "HSE06": 0.08, "dielectric-dependent r²SCAN hybrid": 0.08}]}]}